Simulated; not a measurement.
{"formula": "Eu3InO", "space_group": "Pm-3m", "property": "dilute substitutional solute", "of": {"solute": "Se"}, "method": {"name": "r²SCAN+rVV10 supercell, relaxed in a fixed cell and corrected for its strain", "program": "dft", "known_error": "In pure non-magnetic metals, plain r²SCAN missed 22 measured heats of solution by 0.13 eV on average and up to 0.5, 32 changes of volume by 0.6 Å³ and up to 3.8, with transition metals' the worst, and 18 bindings with a vacancy by 0.07 eV and up to 0.2, and all three heats at saturation were 0.3 to 0.7 eV too high; no compound was checked; no magnet was checked in this functional."}, "notes": ["One atom of Se took the place of one of In or O or Eu in a ferromagnetic supercell of 50 atoms that repeats every 11.2 Å, and the atoms were relaxed in the fixed cell. Each of three unlike sites was calculated.", "The remaining notes are on the crystal's structure and ground state.", "r²SCAN puts Eu's filled 4f levels too high, which narrows the gap of a compound of divalent Eu or closes it, and its volume can be 5% too small. It also binds trivalent Eu too weakly, by about 0.6 eV for each Eu atom beyond its usual error, in our test against measurement."], "caution": "Some of these results are doubtful; see the notes after them.", "structure": {"cell": {"a": 4.996}, "sites": [["Eu", "3c", 0, 0.5, 0.5], ["In", "1a", 0, 0, 0], ["O", "1b", 0.5, 0.5, 0.5]], "relaxed_in": "r²SCAN+rVV10", "starting_structure": "a calculated one from the Materials Project"}, "values": {"replaces": "In", "heat_of_solution_from_its_element_eV": -3.92, "chemical_potential_of_the_replaced_atom_for_that_heat_from_its_element_eV": -1.59, "heat_of_solution_at_saturation_eV": 0.79, "change_of_volume_Å3_per_solute_atom": -8.6}, "ground_state": {"method": "r²SCAN+rVV10", "program": "dft", "energy_above_hull_meV_per_atom": 0, "magnetic_order": "ferromagnetic", "kind_of_order_is_decided_in_this_method": false}, "notes_on_the_results": {"notes": ["Its heat of solution on In is −3.92 eV, counted from trigonal Se (space group P3_121), so dissolving it gives off heat. That is for the growth of the host that favours the solute most, with a chemical potential, counted from the element at 0 K, of −1.59 eV for In, in equilibrium with elemental Eu and solid EuO from the Materials Project. The heat would be −2.58 eV on O and −1.30 eV on Eu, in the growth that favours each. So those differences needn't be site preferences. The Se prefers the site of In to that of O by 1.43 eV where the host is grown poorest in In, the site of In to that of O by 1.25 eV where it is poorest in O, and the site of In to that of O by 1.07 eV where it is poorest in Eu. At saturation the heat on In is 0.79 eV, with chemical potentials, counted from the elements at 0 K, of −4.71 eV for Se and −1.59 eV for In, in equilibrium with elemental Eu, solid EuO from the Materials Project and solid EuSe from the Materials Project. The higher the heat at saturation, the less dissolves.", "With the Se on In, relaxing moves the nearest atoms: 12 Eu by under 0.01 Å. The Se stays on the site, and as nearest neighbours has 12 Eu at 3.54 Å. By the cell's stress and the host's bulk modulus, each atom of Se would shrink the crystal by 8.6 Å³, or 34% of a mean atom's volume. The Se has next to no moment. It changes the crystal's net moment by −0.88 μB.", "On O the Se would change the volume by +48.0 Å³, and has 6 Eu at 2.75 Å. On Eu it would change the volume by +4.2 Å³, ends 1.55 Å off the site, and has 5 Eu at 2.89 to 3.43 Å, 2 In at 2.93 Å and 2 O at 3.27 Å.", "No site between the atoms was calculated. Each cell was relaxed again after the Se had been pushed 0.3 Å off its place, so that no symmetry could hold it. That lowered the cell's energy by 0.47 eV for the lone Se on Eu, and the results above are for that form. A lower form may still have been missed. Zero-point motion and the entropy of vibrations are left out.", "The remaining notes are on the crystal's structure and ground state.", "The magnetic order is undecided, since the lowest states are too close to rank with confidence.", "r²SCAN+rVV10 can choose the wrong magnetic order in a metal."]}, "run_times": {"this_property": ["Choice of a supercell: 2 s on 16 vCPUs (AMD EPYC).", "r²SCAN+rVV10 single point, 3 runs (5 atoms, 1,440 k-points, spin-polarised): 1.7 to 2.3 min each on 4 vCPUs (Intel Xeon), summing to 6.3 min.", "r²SCAN+rVV10 single point, 3 runs (50 atoms, 144 k-points, spin-polarised): 14 to 17 min each on 16 vCPUs (Intel Xeon), summing to 48 min.", "r²SCAN+rVV10 single point (50 atoms, 144 k-points, spin-polarised): 18 min on 32 vCPUs (Intel Xeon).", "r²SCAN+rVV10 relaxation in a fixed cell, 10 runs (50 atoms, 18 k-points, spin-polarised): from 2.4 min (3 steps) to 8.5 min (6 steps) on 16 vCPUs (Intel Xeon), summing to 55 min.", "Together these used 37 vCPU-hours.", "Its runs, timed or not, include those on the perfect crystal, but not any shared ones behind its elements' energies and its competing phases."]}}